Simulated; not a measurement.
{"formula": "SrPt5P2", "space_group": "Immm", "property": "electric field gradients and quadrupole couplings", "method": {"name": "r²SCAN", "program": "dft", "known_error": "In our tests on 74 crystals, 83 quadrupole couplings of various elements lay typically 10% from the measured ones, and within 25% four times in five, though small ones can be far off."}, "notes": ["The gradients are for atoms at rest. Vzz is the tensor's principal value of largest size. A coupling is the size of eQVzz/h, for the isotope's tabulated quadrupole moment Q (Stone, IAEA, INDC(NDS)-0833, 2021). A site's number counts its element's sites in the structure's order.", "Spin–orbit coupling is left out, which can move the gradients at and beside Pt. In our tests it moved some heavy elements' by next to nothing, and Bi's in Bi₂Se₃ by over half."], "caution": "Some of these results are doubtful; see the notes after them.", "structure": {"cell": {"a": 4.166, "b": 6.915, "c": 9.468}, "sites": [["Sr", "2a", 0, 0, 0], ["Pt", "2d", 0.5, 0, 0.5], ["Pt", "8l", 0, 0.2031, 0.3481], ["P", "4j", 0.5, 0, 0.2541]], "relaxed_in": "r²SCAN", "starting_structure": "a calculated one from the Alexandria database"}, "values": {"sites": {"Sr": {"Vzz_1e21_V_per_m2": 4.14, "asymmetry": 0.16, "Vzz_axis": "along c", "isotope": "87Sr", "quadrupole_coupling_size_MHz": 30.5, "highest_NQR_line_MHz": 5.08}, "Pt1": {"Vzz_1e21_V_per_m2": null}, "Pt2": {"Vzz_1e21_V_per_m2": null}, "P": {"Vzz_1e21_V_per_m2": 5.91, "asymmetry": 0.29}}}, "ground_state": {"method": "r²SCAN", "program": "dft", "energy_above_hull_meV_per_atom": 101, "magnetic_order": "none"}, "notes_on_the_results": {"notes": ["In 10²¹ V/m², Vzz comes out as −10.4 (asymmetry 0.38) at Pt1 and −4.18 (asymmetry 0.06) at Pt2. That isn't given as a value, since it's what is left of large parts that cancel, on which our codes have disagreed.", "At P, a coarser mesh of k-points may change the gradient by up to a quarter, or by 0.04 × 10²¹ V/m² where it is small."]}, "run_times": {"this_property": ["r²SCAN single point with electric field gradients, 2 runs (8 atoms): 14 s (1,536 k-points) and 29 s (2,880 k-points) on 16 vCPUs (Intel Xeon)."]}}